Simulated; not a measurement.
{"formula": "RbCl", "space_group": "Fm-3m", "property": "the optical frequencies, with the atoms that move in each", "method": {"name": "lattice dynamics at Γ, starting from the crystal as relaxed in r²SCAN", "program": "our DFT code", "run_in": "r²SCAN", "as_run": ["Our DFT code calculated the vibrations at Γ by perturbation theory in r²SCAN, for the relaxed crystal."], "in_general": "The harmonic frequencies at the zone centre of the primitive cell are calculated in the ground state's own method and magnetic order, for a metal or an insulator. They leave out the longitudinal shift, anharmonicity and the rest of the zone, so they can't show that a crystal is stable. Against 15 or more crystals' measurements, r²SCAN's and HSE06's highest frequency was typically 2 or 3% off, more if soft. Our DFT code gives the force constants, or VASP the forces on displaced atoms, from which our own scripts take them. The scripts impose the crystal's symmetry and the acoustic sum rule, and find the modes."}, "notes": ["Our DFT code calculated the vibrations at Γ by perturbation theory in r²SCAN, for the relaxed crystal."], "values": {"lowest_optical_vibration_at_Γ_in_cm⁻¹": 117, "highest_vibration_at_Γ_without_the_longitudinal_shift_in_cm⁻¹": 117}, "structure": {"cell": {"a": 6.615}, "sites": [["Rb", "4a", 0, 0, 0], ["Cl", "4b", 0.5, 0.5, 0.5]], "relaxed_in": "r²SCAN", "starting_structure": "a measured one from the Crystallography Open Database"}, "notes_on_the_results": {"notes": ["Optical vibrations at Γ in cm⁻¹: 117 (×3). Its kinetic energy is 71% Cl and 29% Rb. In a polar crystal these are the transverse frequencies.", "Each element's frequency in cm⁻¹, if one of its atoms moved in every primitive cell, all in step, with the other atoms held, as a root mean square over sites and directions: Rb 64 and Cl 99. The root mean square of all the frequencies at Γ, with the three acoustic ones as zero, is 83 cm⁻¹."]}, "run_times": {"this_calculation": ["Our DFT code, r²SCAN DFPT Γ-point phonons with their ground state (2 atoms, 5×5×5 k-mesh): 12 s on 4 vCPUs (Intel Xeon)."]}}